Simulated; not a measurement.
{"material": "TiNi₂Ga on N-terminated diamond(110)", "family": "contacts to diamond", "design": {"semiconductor": "diamond", "face": "(110)", "contact": "TiNi2Ga", "termination": "N"}, "name": "TiNi₂Ga on N-terminated diamond(110)", "semiconductor": "diamond", "semiconductor_face": "(110)", "contact": "TiNi2Ga", "contact_structure": "relaxed from COD 1522461", "contact_space_group": "Fm-3m", "spin": "none, so any magnetic order is left out", "terminating_element": "N", "segregated_element": null, "method": "Periodic cells of alternating semiconductor and contact, each with two interfaces and its own orientation of the contact, which takes the strain. The learned potential PET-MAD chose each cell's endings and arrangement. Our DFT code then relaxed all but the semiconductor's middle in r²SCAN (PAW, 480 eV). A barrier joins r²SCAN's Fermi level to the bulk's HSE06 band edges through the electrostatic potential in that middle, with spin–orbit coupling in the valence edge. It and the interface energy are means of the cell's two interfaces. The interface energy is against the bulk semiconductor and the strained contact, whose strain energy is the learned potential's, at the chemical potentials given, which are in the middle of any range that is left free, and against the pure element for any added atoms. That with no reservoir has each cell at the potentials that favour it least, of those that the two crystals allow. A relaxation has settled once its forces are under 0.12 eV/Å and the next step promises under 0.03 eV, or once they are under 0.35 eV/Å and two steps have gained under 0.03 eV.", "check_against_measurements": {"summary": "This method failed its comparison with measurements on such contacts. Against published hole barriers of 38 contacts on bare or terminated diamond, it was 0.62 eV off (root mean square), and 0.31 eV too high on average. The difference between two contacts or terminations was 0.66 eV off, which ties with the 0.67 eV of predicting none. Compounds and interface energies are unchecked. That comparison came before terminated faces were made to keep their order, and a rerun of most of those cases was no better. The calculated gap is 5.30 eV, against a measured 5.47 (as quoted by Baumann and Nemanich, Journal of Applied Physics 83, 2072, 1998). So these values are this method's, and aren't known to be a real contact's.", "properties": {}}, "notes": ["every interface is clean and at 0 K; the search lets the outer 3 to 4 Å of each crystal mix, which for a reactive metal can take up most or all of the contact, as that may be only 11 Å thick", "the search is short and can miss the lowest arrangement, and the barriers have no image lowering or band bending", "the k-mesh is shifted to leave out the zone's centre, so states at a band's very edge aren't sampled; a negative barrier means that the Fermi level lies in the band, and its size is rough", "VASP supplied the band edges' small steps from the k-mesh to the true extrema, and the spin–orbit shift", "each face has one terminating atom for each of its outer atoms, and the search favoured arrangements that keep that layer on it under the contact"], "electron_barrier_eV": 2.49, "hole_barrier_eV": 2.81, "hse06_band_gap_eV": 5.3, "interface_energy_J_per_m2": 5.25, "interface_energy_with_no_reservoir_J_per_m2": 5.82, "values_are": "means over the cells", "cells_without_a_result": 0, "barrier_standard_error_eV": 0.12, "barrier_standard_error_is": "from the 0.17 eV by which such a contact's cells usually scatter", "chemical_potentials_against_the_elements_eV": {"C": 0.0, "Ti": -0.75, "Ni": -0.37, "Ga": -0.75}, "cells": [{"contact_face": "(111)", "contact_strains_percent": [6.9, -5.1], "area_angstrom2": 44.8, "formula": "C140Ga12N20Ni24Ti15", "electron_barrier_eV": 2.53, "hole_barrier_eV": 2.76, "interface_energy_J_per_m2": 5.06, "k_mesh": [6, 4, 1], "largest_force_eV_per_angstrom": 0.263, "relaxation_settled": true, "thickest_mixed_layer_angstrom": 0.0, "contact_atoms": 51, "contact_atoms_over_3.6_angstrom_from_the_semiconductors": 45, "structure_from_the_learned_potential": {"lattice_angstrom": [[2.518, 3.561, 0.0], [-7.553, 7.121, 0.0], [-0.414, 2.326, 35.746]], "species": ["Ni", "Ni", "Ni", "Ga", "Ga", "Ga", "Ni", "Ni", "Ni", "Ti", "Ti", "Ti", "N", "N", "N", "N", "N", "N", "N", "N", "N", "N", "C", "C", "C", "C", "C", "C", "C", "C", "C", "C", "C", "C", "C", "C", "C", "C", "C", "C", "C", "C", "C", "C", "C", "C", "C", "C", "C", "C", "C", "C", "C", "C", "C", "C", "C", "C", "C", "C", "C", "C", "C", "C", "C", "C", "C", "C", "C", "C", "C", "C", "C", "C", "C", "C", "C", "C", "C", "C", "C", "C", "C", "C", "C", "C", "C", "C", "C", "C", "C", "C", "C", "C", "C", "C", "C", "C", "C", "C", "C", "C", "C", "C", "C", "C", "C", "C", "C", "C", "C", "C", "C", "C", "C", "C", "C", "C", "C", "C", "C", "C", "C", "C", "C", "C", "C", "C", "C", "C", "C", "C", "C", "C", "C", "C", "C", "C", "C", "C", "C", "C", "C", "C", "C", "C", "C", "C", "C", "C", "C", "C", "C", "C", "C", "C", "C", "C", "C", "C", "C", "C", "N", "N", "N", "N", "N", "N", "N", "N", "N", "N", "Ti", "Ti", "Ti", "Ni", "Ni", "Ni", "Ga", "Ga", "Ga", "Ni", "Ni", "Ni", "Ti", "Ti", "Ti", "Ni", "Ni", "Ni", "Ga", "Ga", "Ga", "Ni", "Ni", "Ni", "Ti", "Ti", "Ti", "Ni", "Ni", "Ni", "Ga", "Ga", "Ga", "Ni", "Ni", "Ni", "Ti", "Ti", "Ti"], "cartesian_positions_angstrom": [[-1.61, 6.051, -14.971], [0.027, 2.372, -14.825], [-5.819, 6.016, -14.789], [-1.951, 3.667, -14.223], [-3.542, 7.19, -13.98], [2.291, 3.586, -13.892], [0.257, 4.75, -13.551], [-5.621, 8.321, -13.432], [-3.898, 4.854, -13.42], [-1.433, 5.985, -12.304], [-0.692, 2.83, -12.122], [-5.722, 5.628, -12.094], [-1.725, 4.559, -10.845], [-2.188, 3.254, -10.829], [-4.254, 4.756, -10.833], [-2.088, 7.018, -10.761], [-4.118, 8.147, -10.667], [0.367, 3.428, -10.623], [-5.16, 7.231, -10.586], [1.406, 4.357, -10.581], [-6.363, 8.026, -10.516], [-7.467, 7.115, -10.515], [-3.849, 5.437, -9.572], [-2.451, 2.564, -9.545], [-1.296, 5.271, -9.53], [-2.468, 6.276, -9.52], [-3.842, 8.91, -9.408], [-5.087, 6.294, -9.395], [0.082, 2.662, -9.396], [-1.191, 1.724, -9.394], [-5.035, 9.801, -9.318], [-6.288, 8.891, -9.32], [-3.78, 4.472, -8.279], [-2.519, 3.531, -8.27], [-1.26, 4.415, -8.252], [-2.515, 7.133, -8.244], [-3.785, 8.007, -8.169], [0.014, 3.555, -8.169], [-5.05, 7.125, -8.133], [1.28, 4.442, -8.129], [-7.549, 7.12, -8.096], [-6.289, 8.011, -8.093], [-2.513, 6.232, -6.96], [-2.53, 2.662, -6.96], [-3.764, 5.34, -6.957], [-1.269, 5.332, -6.966], [-5.031, 6.22, -6.907], [-1.262, 1.787, -6.905], [-3.774, 8.894, -6.899], [-0.003, 2.678, -6.897], [-5.03, 9.79, -6.871], [-6.294, 8.908, -6.863], [-2.524, 3.559, -5.687], [-2.516, 7.121, -5.682], [-3.776, 4.443, -5.688], [-1.264, 4.449, -5.68], [-3.775, 8.0, -5.657], [-0.006, 3.566, -5.651], [-5.032, 7.116, -5.65], [1.255, 4.458, -5.641], [-6.293, 8.009, -5.629], [-5.034, 10.681, -5.635], [-3.773, 5.334, -4.416], [-1.264, 5.34, -4.418], [-2.516, 6.229, -4.416], [-2.521, 2.667, -4.408], [-3.773, 8.895, -4.4], [-1.26, 1.784, -4.392], [-0.002, 2.673, -4.395], [-5.031, 6.226, -4.406], [-6.296, 8.898, -4.385], [-5.037, 9.79, -4.391], [-5.036, 7.121, -3.147], [-3.777, 8.011, -3.147], [-2.518, 3.561, -3.147], [-1.259, 4.451, -3.147], [-2.518, 7.121, -3.147], [-3.777, 4.451, -3.147], [-5.036, 10.682, -3.147], [-6.294, 8.011, -3.147], [0.0, 3.561, -3.147], [1.259, 4.451, -3.147], [-3.777, 8.902, -1.888], [-5.036, 6.231, -1.888], [-1.259, 5.341, -1.888], [-2.518, 2.67, -1.888], [-3.777, 5.341, -1.888], [-2.518, 6.231, -1.888], [1.259, 1.78, -1.888], [-5.036, 9.792, -1.888], [-1.259, 1.78, -1.888], [0.0, 2.67, -1.888], [-5.036, 7.121, -0.629], [-3.777, 8.011, -0.629], [-2.518, 3.561, -0.629], [-1.259, 4.451, -0.629], [-2.518, 7.121, -0.629], [-3.777, 4.451, -0.629], [-7.553, 7.121, -0.629], [-6.294, 8.011, -0.629], [0.0, 3.561, -0.629], [1.259, 4.451, -0.629], [-3.777, 8.902, 0.629], [-5.036, 6.231, 0.629], [-1.259, 5.341, 0.629], [-2.518, 2.67, 0.629], [-3.777, 5.341, 0.629], [-2.518, 6.231, 0.629], [1.259, 1.78, 0.629], [-5.036, 9.792, 0.629], [-1.259, 1.78, 0.629], [0.0, 2.67, 0.629], [-5.036, 7.121, 1.888], [-3.777, 8.011, 1.888], [-2.518, 3.561, 1.888], [-1.259, 4.451, 1.888], [-2.518, 7.121, 1.888], [-3.777, 4.451, 1.888], [-5.036, 10.682, 1.888], [-6.294, 8.011, 1.888], [0.0, 3.561, 1.888], [1.259, 4.451, 1.888], [-3.777, 8.902, 3.147], [-5.036, 6.231, 3.147], [-1.259, 5.341, 3.147], [-2.518, 2.67, 3.147], [-3.777, 5.341, 3.147], [-2.518, 6.231, 3.147], [-6.294, 8.902, 3.147], [-5.036, 9.792, 3.147], [-1.259, 1.78, 3.147], [0.0, 2.67, 3.147], [-0.006, 3.566, 4.368], [1.253, 4.446, 4.363], [-0.001, 0.002, 4.39], [-2.53, 3.569, 4.393], [-6.291, 8.007, 4.396], [-1.269, 4.454, 4.389], [-5.029, 7.116, 4.438], [-3.776, 8.013, 4.437], [-2.525, 7.118, 4.429], [-3.789, 4.451, 4.43], [-0.004, 2.669, 5.591], [-1.27, 1.775, 5.586], [-2.512, 2.667, 5.621], [1.243, 1.782, 5.626], [-5.044, 9.793, 5.652], [-1.264, 5.336, 5.659], [-2.539, 6.212, 5.711], [-3.771, 8.931, 5.718], [-5.042, 6.258, 5.75], [-3.794, 5.322, 5.74], [-0.002, 3.553, 6.816], [1.245, 4.464, 6.811], [-6.364, 8.062, 6.881], [-2.478, 3.499, 6.884], [2.43, 3.573, 6.885], [-1.196, 4.44, 6.904], [-2.578, 7.07, 6.988], [-3.744, 8.085, 7.0], [-5.108, 7.219, 7.026], [-3.717, 4.362, 7.032], [-1.2, 1.768, 8.008], [-0.091, 2.671, 8.004], [1.11, 1.87, 8.072], [-2.403, 2.563, 8.08], [-5.401, 9.914, 8.111], [-0.932, 5.214, 8.155], [-2.986, 6.335, 8.236], [-3.319, 5.034, 8.298], [-5.36, 6.541, 8.319], [-3.306, 8.805, 8.32], [-6.857, 6.979, 9.601], [-1.861, 4.179, 9.588], [-3.597, 7.392, 9.798], [-3.659, 4.968, 10.935], [0.576, 5.048, 10.922], [-5.31, 8.613, 11.028], [0.209, 2.662, 11.391], [-1.501, 6.182, 11.473], [-5.622, 6.13, 11.715], [-1.752, 3.788, 12.298], [-0.044, 0.309, 12.312], [-3.448, 7.303, 12.472], [-3.819, 4.893, 13.298], [0.364, 4.938, 13.194], [-5.531, 8.562, 13.312], [-5.852, 6.119, 14.177], [-1.684, 6.049, 14.066], [-0.033, 2.53, 14.074], [-3.69, 7.287, 14.945], [-2.026, 3.692, 14.918], [2.173, 3.732, 14.919], [-4.052, 4.908, 15.803], [0.145, 4.881, 15.762], [-5.732, 8.458, 15.798], [-1.88, 6.057, 16.591], [-0.217, 2.504, 16.623], [-6.106, 6.076, 16.651], [-3.935, 7.225, 17.444], [-2.257, 3.672, 17.441], [1.938, 3.684, 17.481], [-4.293, 4.847, 18.299], [-0.086, 4.836, 18.322], [-5.96, 8.434, 18.329], [-2.131, 6.017, 19.065], [-0.396, 2.48, 19.175], [-6.302, 6.074, 19.177], [-2.453, 3.572, 19.92], [1.723, 3.633, 20.046], [-4.17, 7.235, 19.954]]}, "structure_relaxed_in_r2scan": {"lattice_angstrom": [[2.518, 3.561, 0.0], [-7.553, 7.121, 0.0], [-0.488, 2.298, 35.783]], "species": ["Ni", "Ni", "Ni", "Ga", "Ga", "Ga", "Ni", "Ni", "Ni", "Ti", "Ti", "Ti", "N", "N", "N", "N", "N", "N", "N", "N", "N", "N", "C", "C", "C", "C", "C", "C", "C", "C", "C", "C", "C", "C", "C", "C", "C", "C", "C", "C", "C", "C", "C", "C", "C", "C", "C", "C", "C", "C", "C", "C", "C", "C", "C", "C", "C", "C", "C", "C", "C", "C", "C", "C", "C", "C", "C", "C", "C", "C", "C", "C", "C", "C", "C", "C", "C", "C", "C", "C", "C", "C", "C", "C", "C", "C", "C", "C", "C", "C", "C", "C", "C", "C", "C", "C", "C", "C", "C", "C", "C", "C", "C", "C", "C", "C", "C", "C", "C", "C", "C", "C", "C", "C", "C", "C", "C", "C", "C", "C", "C", "C", "C", "C", "C", "C", "C", "C", "C", "C", "C", "C", "C", "C", "C", "C", "C", "C", "C", "C", "C", "C", "C", "C", "C", "C", "C", "C", "C", "C", "C", "C", "C", "C", "C", "C", "C", "C", "C", "C", "C", "C", "N", "N", "N", "N", "N", "N", "N", "N", "N", "N", "Ti", "Ti", "Ti", "Ni", "Ni", "Ni", "Ga", "Ga", "Ga", "Ni", "Ni", "Ni", "Ti", "Ti", "Ti", "Ni", "Ni", "Ni", "Ga", "Ga", "Ga", "Ni", "Ni", "Ni", "Ti", "Ti", "Ti", "Ni", "Ni", "Ni", "Ga", "Ga", "Ga", "Ni", "Ni", "Ni", "Ti", "Ti", "Ti"], "cartesian_positions_angstrom": [[-1.517, 6.065, -14.996], [0.13, 2.398, -14.788], [-5.736, 5.984, -14.791], [-1.866, 3.67, -14.293], [-3.502, 7.128, -14.056], [2.382, 3.598, -13.952], [0.343, 4.764, -13.526], [-5.504, 8.32, -13.402], [-3.83, 4.76, -13.458], [-1.479, 5.927, -12.33], [-0.72, 2.836, -12.147], [-5.622, 5.581, -12.159], [-1.728, 4.572, -10.831], [-2.182, 3.256, -10.829], [-4.234, 4.752, -10.825], [-2.096, 7.017, -10.772], [-4.131, 8.176, -10.681], [0.353, 3.41, -10.625], [-5.164, 7.236, -10.607], [1.385, 4.357, -10.59], [-6.378, 8.021, -10.524], [-7.484, 7.132, -10.516], [-3.856, 5.419, -9.56], [-2.452, 2.579, -9.554], [-1.301, 5.272, -9.538], [-2.477, 6.284, -9.534], [-3.858, 8.913, -9.424], [-5.089, 6.292, -9.408], [0.082, 2.653, -9.402], [-1.204, 1.721, -9.405], [-5.04, 9.814, -9.327], [-6.284, 8.881, -9.328], [-3.784, 4.464, -8.277], [-2.522, 3.536, -8.279], [-1.265, 4.418, -8.248], [-2.522, 7.139, -8.245], [-3.788, 8.017, -8.181], [0.008, 3.552, -8.172], [-5.05, 7.126, -8.137], [1.272, 4.445, -8.133], [-7.555, 7.124, -8.096], [-6.288, 8.011, -8.098], [-2.511, 6.234, -6.967], [-2.528, 2.673, -6.968], [-3.768, 5.343, -6.974], [-1.263, 5.337, -6.973], [-5.031, 6.223, -6.911], [-1.267, 1.788, -6.912], [-3.775, 8.898, -6.908], [-0.006, 2.675, -6.9], [-5.036, 9.791, -6.87], [-6.296, 8.904, -6.872], [-2.527, 3.562, -5.693], [-2.511, 7.121, -5.686], [-3.772, 4.455, -5.697], [-1.27, 4.455, -5.687], [-3.768, 8.009, -5.66], [-0.009, 3.57, -5.66], [-5.025, 7.114, -5.65], [1.251, 4.46, -5.652], [-6.29, 8.009, -5.636], [-5.037, 10.686, -5.633], [-3.777, 5.337, -4.418], [-1.262, 5.345, -4.417], [-2.52, 6.229, -4.418], [-2.52, 2.674, -4.418], [-3.774, 8.899, -4.4], [-1.262, 1.785, -4.401], [-0.004, 2.677, -4.402], [-5.032, 6.226, -4.4], [-6.296, 8.901, -4.393], [-5.037, 9.791, -4.392], [-5.036, 7.121, -3.147], [-3.777, 8.011, -3.147], [-2.518, 3.561, -3.147], [-1.259, 4.451, -3.147], [-2.518, 7.121, -3.147], [-3.777, 4.451, -3.147], [-5.036, 10.682, -3.147], [-6.294, 8.011, -3.147], [0.0, 3.561, -3.147], [1.259, 4.451, -3.147], [-3.777, 8.902, -1.888], [-5.036, 6.231, -1.888], [-1.259, 5.341, -1.888], [-2.518, 2.67, -1.888], [-3.777, 5.341, -1.888], [-2.518, 6.231, -1.888], [1.259, 1.78, -1.888], [-5.036, 9.792, -1.888], [-1.259, 1.78, -1.888], [0.0, 2.67, -1.888], [-5.036, 7.121, -0.629], [-3.777, 8.011, -0.629], [-2.518, 3.561, -0.629], [-1.259, 4.451, -0.629], [-2.518, 7.121, -0.629], [-3.777, 4.451, -0.629], [-7.553, 7.121, -0.629], [-6.294, 8.011, -0.629], [0.0, 3.561, -0.629], [1.259, 4.451, -0.629], [-3.777, 8.902, 0.629], [-5.036, 6.231, 0.629], [-1.259, 5.341, 0.629], [-2.518, 2.67, 0.629], [-3.777, 5.341, 0.629], [-2.518, 6.231, 0.629], [1.259, 1.78, 0.629], [-5.036, 9.792, 0.629], [-1.259, 1.78, 0.629], [0.0, 2.67, 0.629], [-5.036, 7.121, 1.888], [-3.777, 8.011, 1.888], [-2.518, 3.561, 1.888], [-1.259, 4.451, 1.888], [-2.518, 7.121, 1.888], [-3.777, 4.451, 1.888], [-5.036, 10.682, 1.888], [-6.294, 8.011, 1.888], [0.0, 3.561, 1.888], [1.259, 4.451, 1.888], [-3.777, 8.902, 3.147], [-5.036, 6.231, 3.147], [-1.259, 5.341, 3.147], [-2.518, 2.67, 3.147], [-3.777, 5.341, 3.147], [-2.518, 6.231, 3.147], [-6.294, 8.902, 3.147], [-5.036, 9.792, 3.147], [-1.259, 1.78, 3.147], [0.0, 2.67, 3.147], [-0.007, 3.57, 4.366], [1.259, 4.444, 4.366], [0.003, -0.006, 4.391], [-2.525, 3.568, 4.4], [-6.293, 8.006, 4.397], [-1.269, 4.458, 4.398], [-5.028, 7.127, 4.433], [-3.768, 8.017, 4.44], [-2.523, 7.115, 4.44], [-3.787, 4.452, 4.439], [0.0, 2.672, 5.584], [-1.26, 1.779, 5.585], [-2.499, 2.661, 5.625], [1.245, 1.79, 5.617], [-5.04, 9.798, 5.655], [-1.248, 5.341, 5.664], [-2.517, 6.209, 5.722], [-3.768, 8.934, 5.723], [-5.029, 6.256, 5.742], [-3.771, 5.324, 5.75], [0.007, 3.54, 6.815], [1.252, 4.469, 6.813], [-6.348, 8.067, 6.882], [-2.461, 3.501, 6.888], [2.438, 3.573, 6.887], [-1.176, 4.44, 6.906], [-2.56, 7.066, 7.006], [-3.728, 8.08, 7.012], [-5.095, 7.216, 7.022], [-3.698, 4.364, 7.034], [-1.174, 1.774, 8.007], [-0.064, 2.661, 8.003], [1.141, 1.873, 8.069], [-2.391, 2.559, 8.09], [-5.38, 9.94, 8.113], [-0.905, 5.179, 8.163], [-2.942, 6.337, 8.247], [-3.322, 5.044, 8.292], [-5.364, 6.535, 8.295], [-3.298, 8.782, 8.303], [-6.811, 6.952, 9.625], [-1.937, 4.219, 9.64], [-3.525, 7.439, 9.813], [-3.718, 5.044, 10.942], [0.481, 5.048, 10.884], [-5.368, 8.592, 11.003], [0.151, 2.648, 11.44], [-1.519, 6.236, 11.537], [-5.678, 6.132, 11.781], [-1.8, 3.825, 12.275], [-0.115, 0.286, 12.258], [-3.506, 7.297, 12.478], [-3.849, 4.906, 13.32], [0.345, 4.96, 13.182], [-5.562, 8.568, 13.307], [-5.885, 6.149, 14.201], [-1.708, 6.058, 14.109], [-0.056, 2.57, 14.096], [-3.693, 7.306, 14.952], [-2.052, 3.692, 14.931], [2.143, 3.739, 14.92], [-4.03, 4.936, 15.817], [0.133, 4.862, 15.759], [-5.75, 8.423, 15.795], [-1.876, 6.065, 16.601], [-0.235, 2.492, 16.634], [-6.144, 6.046, 16.664], [-3.989, 7.176, 17.45], [-2.271, 3.69, 17.466], [1.916, 3.682, 17.507], [-4.327, 4.803, 18.313], [-0.092, 4.81, 18.342], [-5.972, 8.413, 18.334], [-2.137, 5.959, 19.068], [-0.407, 2.421, 19.178], [-6.316, 6.042, 19.154], [-2.461, 3.538, 19.953], [1.707, 3.588, 20.082], [-4.178, 7.195, 19.948]]}}, {"contact_face": "(100)", "contact_strains_percent": [5.7, -0.3], "area_angstrom2": 53.8, "formula": "C180Ga15N24Ni24Ti15", "electron_barrier_eV": 2.45, "hole_barrier_eV": 2.85, "interface_energy_J_per_m2": 5.44, "k_mesh": [6, 2, 1], "largest_force_eV_per_angstrom": 0.282, "relaxation_settled": true, "thickest_mixed_layer_angstrom": 0.0, "contact_atoms": 54, "contact_atoms_over_3.6_angstrom_from_the_semiconductors": 42, "structure_from_the_learned_potential": {"lattice_angstrom": [[2.518, 3.561, 0.0], [-10.071, 7.121, 0.0], [4.942, -2.909, 35.185]], "species": ["Ti", "Ti", "Ti", "Ga", "Ga", "Ga", "Ni", "Ni", "Ni", "Ni", "Ni", "Ni", "Ga", "Ga", "Ga", "Ti", "Ti", "Ti", "N", "N", "N", "N", "N", "N", "N", "N", "N", "N", "N", "N", "C", "C", "C", "C", "C", "C", "C", "C", "C", "C", "C", "C", "C", "C", "C", "C", "C", "C", "C", "C", "C", "C", "C", "C", "C", "C", "C", "C", "C", "C", "C", "C", "C", "C", "C", "C", "C", "C", "C", "C", "C", "C", "C", "C", "C", "C", "C", "C", "C", "C", "C", "C", "C", "C", "C", "C", "C", "C", "C", "C", "C", "C", "C", "C", "C", "C", "C", "C", "C", "C", "C", "C", "C", "C", "C", "C", "C", "C", "C", "C", "C", "C", "C", "C", "C", "C", "C", "C", "C", "C", "C", "C", "C", "C", "C", "C", "C", "C", "C", "C", "C", "C", "C", "C", "C", "C", "C", "C", "C", "C", "C", "C", "C", "C", "C", "C", "C", "C", "C", "C", "C", "C", "C", "C", "C", "C", "C", "C", "C", "C", "C", "C", "C", "C", "C", "C", "C", "C", "C", "C", "C", "C", "C", "C", "C", "C", "C", "C", "C", "C", "C", "C", "C", "C", "C", "C", "C", "C", "C", "C", "C", "C", "C", "C", "C", "C", "C", "C", "C", "C", "C", "C", "C", "C", "C", "C", "C", "C", "C", "C", "N", "N", "N", "N", "N", "N", "N", "N", "N", "N", "N", "N", "Ti", "Ti", "Ti", "Ga", "Ga", "Ga", "Ni", "Ni", "Ni", "Ni", "Ni", "Ni", "Ga", "Ga", "Ga", "Ti", "Ti", "Ti", "Ni", "Ni", "Ni", "Ni", "Ni", "Ni", "Ga", "Ga", "Ga", "Ti", "Ti", "Ti", "Ni", "Ni", "Ni", "Ni", "Ni", "Ni"], "cartesian_positions_angstrom": [[-3.181, 5.368, -15.501], [-6.368, 7.996, -15.469], [0.189, 3.024, -15.44], [-6.074, 4.93, -15.398], [-2.605, 2.506, -15.384], [-9.381, 7.25, -15.353], [-4.475, 3.509, -14.202], [-1.363, 4.349, -14.056], [-8.168, 9.043, -14.049], [-4.766, 6.705, -14.043], [-1.096, 1.111, -13.977], [-7.49, 6.382, -13.977], [-3.192, 5.327, -12.871], [-6.254, 8.214, -12.852], [0.104, 2.944, -12.789], [-5.703, 4.627, -12.312], [-3.126, 2.632, -12.29], [-9.293, 7.41, -12.208], [-4.593, 3.313, -10.936], [-4.19, 4.681, -10.915], [-2.172, 3.378, -10.706], [-4.113, 8.18, -10.636], [2.229, 3.374, -10.628], [-1.159, 4.346, -10.624], [-8.525, 8.164, -10.6], [0.035, 3.522, -10.587], [-5.126, 7.231, -10.576], [-6.315, 8.031, -10.582], [1.256, 4.335, -10.559], [-7.543, 7.232, -10.531], [-2.454, 6.204, -9.625], [-3.832, 5.375, -9.624], [-2.425, 2.618, -9.469], [-1.214, 5.283, -9.453], [-5.074, 6.283, -9.441], [-6.376, 5.397, -9.44], [0.025, 2.594, -9.406], [-6.318, 8.959, -9.405], [-7.584, 9.809, -9.384], [-8.777, 8.873, -9.38], [-1.224, 1.701, -9.378], [-7.588, 6.299, -9.363], [-3.778, 4.45, -8.308], [-5.03, 3.565, -8.304], [-2.503, 3.552, -8.232], [-6.304, 4.462, -8.216], [-5.047, 7.132, -8.174], [-1.241, 4.434, -8.186], [0.008, 3.522, -8.154], [-6.298, 8.043, -8.146], [-10.064, 7.119, -8.129], [-8.813, 8.005, -8.127], [1.271, 4.422, -8.127], [-7.559, 7.144, -8.12], [-2.509, 6.225, -6.994], [-3.769, 5.338, -6.99], [-5.03, 6.227, -6.935], [-1.252, 5.334, -6.938], [-2.522, 2.673, -6.939], [-6.287, 5.337, -6.93], [-1.266, 1.774, -6.898], [-6.29, 8.905, -6.883], [-7.546, 6.234, -6.892], [-7.551, 9.788, -6.881], [-0.004, 2.658, -6.89], [1.257, 1.78, -6.884], [-5.034, 3.555, -5.704], [-3.778, 4.445, -5.704], [-2.524, 3.56, -5.679], [-3.771, 8.004, -5.678], [-1.266, 4.449, -5.667], [-5.028, 7.112, -5.668], [-6.288, 8.004, -5.642], [1.254, 4.454, -5.644], [-0.003, 3.561, -5.65], [-8.808, 8.011, -5.637], [-7.547, 7.113, -5.639], [-7.553, 10.685, -5.638], [-2.52, 6.232, -4.422], [-3.777, 5.338, -4.426], [-1.264, 5.343, -4.412], [-2.524, 2.674, -4.406], [-6.284, 5.333, -4.408], [-5.03, 6.231, -4.41], [-6.292, 8.9, -4.395], [-1.262, 1.785, -4.398], [1.258, 1.783, -4.391], [-0.003, 2.674, -4.395], [-7.546, 6.224, -4.393], [-7.553, 9.792, -4.395], [-7.553, 7.121, -3.147], [-6.294, 8.011, -3.147], [-2.518, 7.121, -3.147], [-3.777, 4.451, -3.147], [-5.036, 7.121, -3.147], [-3.777, 8.011, -3.147], [-2.518, 3.561, -3.147], [-1.259, 4.451, -3.147], [-7.553, 10.682, -3.147], [-8.812, 8.011, -3.147], [0.0, 3.561, -3.147], [-1.259, 0.89, -3.147], [-6.294, 8.902, -1.888], [-7.553, 6.231, -1.888], [-3.777, 5.341, -1.888], [-2.518, 6.231, -1.888], [-6.294, 5.341, -1.888], [-5.036, 6.231, -1.888], [-1.259, 5.341, -1.888], [-2.518, 2.67, -1.888], [-8.812, 8.902, -1.888], [-7.553, 9.792, -1.888], [-1.259, 1.78, -1.888], [0.0, 2.67, -1.888], [-7.553, 7.121, -0.629], [-6.294, 8.011, -0.629], [-2.518, 7.121, -0.629], [-3.777, 4.451, -0.629], [-5.036, 7.121, -0.629], [-3.777, 8.011, -0.629], [-2.518, 3.561, -0.629], [-1.259, 4.451, -0.629], [-7.553, 10.682, -0.629], [-8.812, 8.011, -0.629], [0.0, 3.561, -0.629], [1.259, 4.451, -0.629], [-6.294, 8.902, 0.629], [-7.553, 6.231, 0.629], [-3.777, 5.341, 0.629], [-2.518, 6.231, 0.629], [-6.294, 5.341, 0.629], [-5.036, 6.231, 0.629], [-1.259, 5.341, 0.629], [-2.518, 2.67, 0.629], [-8.812, 8.902, 0.629], [-7.553, 9.792, 0.629], [-1.259, 1.78, 0.629], [0.0, 2.67, 0.629], [-7.553, 7.121, 1.888], [-6.294, 8.011, 1.888], [-2.518, 7.121, 1.888], [-3.777, 4.451, 1.888], [-5.036, 7.121, 1.888], [-3.777, 8.011, 1.888], [-2.518, 3.561, 1.888], [-1.259, 4.451, 1.888], [-7.553, 10.682, 1.888], [-8.812, 8.011, 1.888], [0.0, 3.561, 1.888], [1.259, 4.451, 1.888], [-6.294, 8.902, 3.147], [-7.553, 6.231, 3.147], [-3.777, 5.341, 3.147], [-2.518, 6.231, 3.147], [-6.294, 5.341, 3.147], [-5.036, 6.231, 3.147], [-1.259, 5.341, 3.147], [-2.518, 2.67, 3.147], [-8.812, 8.902, 3.147], [-7.553, 9.792, 3.147], [-1.259, 1.78, 3.147], [0.0, 2.67, 3.147], [-2.514, 3.564, 4.389], [-3.786, 8.012, 4.387], [-5.04, 3.565, 4.387], [-3.779, 4.447, 4.39], [-5.042, 7.124, 4.39], [-1.254, 4.448, 4.396], [-6.302, 8.013, 4.402], [-7.562, 7.123, 4.415], [0.003, 3.556, 4.409], [1.261, 4.444, 4.415], [-0.001, 0.0, 4.437], [-8.815, 8.012, 4.436], [-3.782, 5.347, 5.625], [-5.042, 6.228, 5.63], [-6.299, 5.337, 5.632], [-2.518, 6.232, 5.628], [-1.256, 5.355, 5.632], [-2.512, 2.679, 5.638], [-7.562, 6.229, 5.666], [-6.303, 8.9, 5.666], [-1.255, 1.781, 5.668], [-0.001, 2.673, 5.681], [-7.559, 9.794, 5.731], [1.256, 1.782, 5.729], [-3.764, 7.988, 6.856], [-2.53, 3.591, 6.865], [-5.03, 3.567, 6.866], [-3.782, 4.453, 6.868], [-5.03, 7.094, 6.888], [-1.27, 4.487, 6.886], [-6.282, 8.002, 6.908], [-0.021, 3.582, 6.925], [-7.546, 7.115, 6.942], [-1.278, 0.906, 6.958], [-8.822, 8.009, 7.042], [-10.078, 7.13, 7.046], [-6.265, 5.272, 8.1], [-2.551, 2.75, 8.111], [-2.554, 6.257, 8.118], [-3.743, 5.32, 8.125], [-5.013, 6.163, 8.136], [-1.279, 5.412, 8.139], [-7.475, 6.178, 8.167], [-6.252, 8.848, 8.177], [-0.051, 2.726, 8.186], [-1.354, 1.83, 8.2], [-7.491, 9.751, 8.35], [1.195, 1.818, 8.363], [-3.786, 7.896, 9.264], [-2.505, 3.677, 9.294], [-6.214, 7.894, 9.303], [-5.018, 7.103, 9.306], [-1.289, 4.488, 9.32], [-2.81, 6.961, 9.341], [-0.1, 3.667, 9.361], [-7.228, 6.951, 9.359], [-3.481, 4.632, 9.369], [0.909, 4.634, 9.438], [-9.665, 6.888, 9.646], [-9.261, 8.258, 9.667], [-4.578, 4.189, 10.948], [-0.66, 1.873, 11.011], [-8.143, 7.008, 11.039], [-1.37, 5.111, 11.507], [-8.14, 9.852, 11.587], [-5.089, 6.974, 11.581], [-2.671, 3.372, 12.699], [-6.348, 5.233, 12.701], [-3.204, 6.097, 12.771], [-6.548, 8.508, 12.768], [0.094, 3.702, 12.78], [0.681, 0.965, 12.927], [-4.484, 4.331, 14.077], [-1.174, 1.982, 14.112], [-7.758, 6.706, 14.125], [-1.459, 5.031, 14.158], [-4.969, 7.182, 14.194], [-8.163, 9.791, 14.22], [-6.263, 5.322, 15.562], [-2.679, 3.361, 15.547], [-9.421, 7.992, 15.55], [-6.488, 8.579, 15.583], [-3.206, 6.113, 15.547], [0.085, 3.671, 15.56], [-4.961, 7.176, 16.964], [-1.428, 5.091, 16.941], [-8.237, 9.684, 16.952], [-4.461, 4.338, 16.954], [-1.126, 1.956, 16.944], [-7.776, 6.769, 16.971], [-3.221, 6.111, 18.361], [0.122, 3.724, 18.327], [-6.466, 8.604, 18.345], [-6.22, 5.349, 18.358], [-2.639, 3.382, 18.349], [-9.586, 7.808, 18.361]]}, "structure_relaxed_in_r2scan": {"lattice_angstrom": [[2.518, 3.561, 0.0], [-10.071, 7.121, 0.0], [4.937, -3.012, 35.044]], "species": ["Ti", "Ti", "Ti", "Ga", "Ga", "Ga", "Ni", "Ni", "Ni", "Ni", "Ni", "Ni", "Ga", "Ga", "Ga", "Ti", "Ti", "Ti", "N", "N", "N", "N", "N", "N", "N", "N", "N", "N", "N", "N", "C", "C", "C", "C", "C", "C", "C", "C", "C", "C", "C", "C", "C", "C", "C", "C", "C", "C", "C", "C", "C", "C", "C", "C", "C", "C", "C", "C", "C", "C", "C", "C", "C", "C", "C", "C", "C", "C", "C", "C", "C", "C", "C", "C", "C", "C", "C", "C", "C", "C", "C", "C", "C", "C", "C", "C", "C", "C", "C", "C", "C", "C", "C", "C", "C", "C", "C", "C", "C", "C", "C", "C", "C", "C", "C", "C", "C", "C", "C", "C", "C", "C", "C", "C", "C", "C", "C", "C", "C", "C", "C", "C", "C", "C", "C", "C", "C", "C", "C", "C", "C", "C", "C", "C", "C", "C", "C", "C", "C", "C", "C", "C", "C", "C", "C", "C", "C", "C", "C", "C", "C", "C", "C", "C", "C", "C", "C", "C", "C", "C", "C", "C", "C", "C", "C", "C", "C", "C", "C", "C", "C", "C", "C", "C", "C", "C", "C", "C", "C", "C", "C", "C", "C", "C", "C", "C", "C", "C", "C", "C", "C", "C", "C", "C", "C", "C", "C", "C", "C", "C", "C", "C", "C", "C", "C", "C", "C", "C", "C", "C", "N", "N", "N", "N", "N", "N", "N", "N", "N", "N", "N", "N", "Ti", "Ti", "Ti", "Ga", "Ga", "Ga", "Ni", "Ni", "Ni", "Ni", "Ni", "Ni", "Ga", "Ga", "Ga", "Ti", "Ti", "Ti", "Ni", "Ni", "Ni", "Ni", "Ni", "Ni", "Ga", "Ga", "Ga", "Ti", "Ti", "Ti", "Ni", "Ni", "Ni", "Ni", "Ni", "Ni"], "cartesian_positions_angstrom": [[-3.198, 5.378, -15.422], [-6.298, 8.117, -15.41], [0.154, 3.016, -15.369], [-6.046, 4.982, -15.342], [-2.606, 2.572, -15.299], [-9.378, 7.287, -15.292], [-4.492, 3.552, -14.158], [-1.359, 4.421, -13.947], [-8.179, 9.063, -14.016], [-4.73, 6.797, -13.944], [-1.116, 1.099, -13.93], [-7.382, 6.478, -13.917], [-3.195, 5.392, -12.783], [-6.22, 8.341, -12.794], [0.071, 2.946, -12.723], [-5.732, 4.825, -12.361], [-3.093, 2.65, -12.313], [-9.266, 7.426, -12.246], [-4.588, 3.331, -10.94], [-4.188, 4.713, -10.928], [-2.168, 3.381, -10.685], [-4.117, 8.164, -10.648], [2.214, 3.37, -10.645], [-1.152, 4.348, -10.601], [-8.518, 8.195, -10.618], [0.042, 3.539, -10.577], [-5.134, 7.218, -10.568], [-6.322, 8.012, -10.588], [1.259, 4.341, -10.545], [-7.571, 7.225, -10.553], [-2.45, 6.218, -9.638], [-3.838, 5.381, -9.635], [-2.417, 2.626, -9.46], [-1.209, 5.292, -9.45], [-5.089, 6.284, -9.445], [-6.39, 5.385, -9.454], [0.027, 2.608, -9.399], [-6.328, 8.954, -9.413], [-7.596, 9.814, -9.398], [-8.774, 8.88, -9.386], [-1.22, 1.697, -9.372], [-7.595, 6.301, -9.38], [-3.774, 4.458, -8.309], [-5.027, 3.572, -8.303], [-2.504, 3.554, -8.222], [-6.307, 4.463, -8.219], [-5.053, 7.136, -8.173], [-1.243, 4.44, -8.176], [0.009, 3.533, -8.146], [-6.309, 8.04, -8.152], [-10.063, 7.12, -8.134], [-8.822, 8.008, -8.129], [1.276, 4.425, -8.117], [-7.572, 7.145, -8.126], [-2.513, 6.231, -6.998], [-3.772, 5.342, -6.995], [-5.032, 6.232, -6.938], [-1.257, 5.341, -6.938], [-2.521, 2.673, -6.935], [-6.288, 5.337, -6.932], [-1.263, 1.778, -6.895], [-6.295, 8.91, -6.893], [-7.55, 6.235, -6.898], [-7.555, 9.79, -6.89], [-0.003, 2.662, -6.89], [1.255, 1.781, -6.889], [-5.031, 3.561, -5.705], [-3.774, 4.449, -5.708], [-2.52, 3.564, -5.678], [-3.769, 8.005, -5.678], [-1.264, 4.456, -5.67], [-5.028, 7.115, -5.667], [-6.288, 8.008, -5.651], [1.25, 4.455, -5.643], [-0.006, 3.564, -5.65], [-8.813, 8.01, -5.643], [-7.549, 7.118, -5.642], [-7.558, 10.684, -5.644], [-2.514, 6.231, -4.425], [-3.773, 5.34, -4.428], [-1.261, 5.343, -4.413], [-2.524, 2.675, -4.408], [-6.288, 5.335, -4.409], [-5.031, 6.227, -4.41], [-6.291, 8.901, -4.397], [-1.266, 1.786, -4.398], [1.257, 1.782, -4.395], [-0.006, 2.671, -4.397], [-7.547, 6.226, -4.397], [-7.554, 9.791, -4.397], [-7.553, 7.121, -3.147], [-6.294, 8.011, -3.147], [-2.518, 7.121, -3.147], [-3.777, 4.451, -3.147], [-5.036, 7.121, -3.147], [-3.777, 8.011, -3.147], [-2.518, 3.561, -3.147], [-1.259, 4.451, -3.147], [-7.553, 10.682, -3.147], [-8.812, 8.011, -3.147], [0.0, 3.561, -3.147], [-1.259, 0.89, -3.147], [-6.294, 8.902, -1.888], [-7.553, 6.231, -1.888], [-3.777, 5.341, -1.888], [-2.518, 6.231, -1.888], [-6.294, 5.341, -1.888], [-5.036, 6.231, -1.888], [-1.259, 5.341, -1.888], [-2.518, 2.67, -1.888], [-8.812, 8.902, -1.888], [-7.553, 9.792, -1.888], [-1.259, 1.78, -1.888], [0.0, 2.67, -1.888], [-7.553, 7.121, -0.629], [-6.294, 8.011, -0.629], [-2.518, 7.121, -0.629], [-3.777, 4.451, -0.629], [-5.036, 7.121, -0.629], [-3.777, 8.011, -0.629], [-2.518, 3.561, -0.629], [-1.259, 4.451, -0.629], [-7.553, 10.682, -0.629], [-8.812, 8.011, -0.629], [0.0, 3.561, -0.629], [1.259, 4.451, -0.629], [-6.294, 8.902, 0.629], [-7.553, 6.231, 0.629], [-3.777, 5.341, 0.629], [-2.518, 6.231, 0.629], [-6.294, 5.341, 0.629], [-5.036, 6.231, 0.629], [-1.259, 5.341, 0.629], [-2.518, 2.67, 0.629], [-8.812, 8.902, 0.629], [-7.553, 9.792, 0.629], [-1.259, 1.78, 0.629], [0.0, 2.67, 0.629], [-7.553, 7.121, 1.888], [-6.294, 8.011, 1.888], [-2.518, 7.121, 1.888], [-3.777, 4.451, 1.888], [-5.036, 7.121, 1.888], [-3.777, 8.011, 1.888], [-2.518, 3.561, 1.888], [-1.259, 4.451, 1.888], [-7.553, 10.682, 1.888], [-8.812, 8.011, 1.888], [0.0, 3.561, 1.888], [1.259, 4.451, 1.888], [-6.294, 8.902, 3.147], [-7.553, 6.231, 3.147], [-3.777, 5.341, 3.147], [-2.518, 6.231, 3.147], [-6.294, 5.341, 3.147], [-5.036, 6.231, 3.147], [-1.259, 5.341, 3.147], [-2.518, 2.67, 3.147], [-8.812, 8.902, 3.147], [-7.553, 9.792, 3.147], [-1.259, 1.78, 3.147], [0.0, 2.67, 3.147], [-2.511, 3.562, 4.391], [-3.781, 8.013, 4.392], [-5.036, 3.563, 4.392], [-3.776, 4.45, 4.393], [-5.04, 7.125, 4.396], [-1.252, 4.45, 4.396], [-6.3, 8.017, 4.408], [-7.559, 7.126, 4.415], [0.005, 3.557, 4.409], [1.263, 4.448, 4.418], [-0.003, -0.004, 4.44], [-8.816, 8.01, 4.438], [-3.777, 5.346, 5.637], [-5.036, 6.225, 5.638], [-6.297, 5.34, 5.643], [-2.516, 6.231, 5.636], [-1.257, 5.352, 5.635], [-2.514, 2.674, 5.64], [-7.559, 6.235, 5.671], [-6.296, 8.902, 5.676], [-1.254, 1.78, 5.676], [0.0, 2.672, 5.679], [-7.555, 9.791, 5.736], [1.256, 1.784, 5.73], [-3.758, 7.988, 6.868], [-2.536, 3.589, 6.862], [-5.025, 3.566, 6.874], [-3.785, 4.451, 6.876], [-5.022, 7.096, 6.893], [-1.272, 4.482, 6.888], [-6.276, 8.001, 6.912], [-0.02, 3.576, 6.919], [-7.54, 7.112, 6.955], [-1.273, 0.897, 6.963], [-8.814, 8.01, 7.042], [-10.068, 7.123, 7.049], [-6.254, 5.273, 8.12], [-2.557, 2.753, 8.114], [-2.556, 6.252, 8.128], [-3.733, 5.319, 8.139], [-5.002, 6.179, 8.152], [-1.286, 5.402, 8.143], [-7.462, 6.188, 8.191], [-6.247, 8.85, 8.184], [-0.05, 2.721, 8.191], [-1.359, 1.825, 8.201], [-7.495, 9.752, 8.372], [1.188, 1.796, 8.38], [-3.763, 7.909, 9.292], [-2.515, 3.668, 9.286], [-6.2, 7.916, 9.307], [-5.012, 7.122, 9.326], [-1.301, 4.472, 9.32], [-2.813, 6.942, 9.357], [-0.106, 3.665, 9.345], [-7.22, 6.974, 9.383], [-3.472, 4.638, 9.386], [0.91, 4.631, 9.426], [-9.662, 6.862, 9.662], [-9.261, 8.243, 9.681], [-4.593, 4.156, 10.987], [-0.689, 1.822, 11.05], [-8.124, 6.764, 11.096], [-1.335, 5.08, 11.463], [-8.142, 9.756, 11.519], [-5.118, 6.806, 11.538], [-2.669, 3.372, 12.676], [-6.475, 5.112, 12.658], [-3.162, 6.08, 12.757], [-6.606, 8.354, 12.682], [0.097, 3.609, 12.69], [0.691, 0.904, 12.893], [-4.485, 4.299, 14.034], [-1.174, 1.903, 14.044], [-7.806, 6.62, 14.084], [-1.416, 5.019, 14.109], [-5.039, 7.039, 14.154], [-8.148, 9.747, 14.16], [-6.32, 5.193, 15.487], [-2.654, 3.333, 15.472], [-9.411, 7.937, 15.508], [-6.494, 8.527, 15.544], [-3.193, 6.078, 15.506], [0.083, 3.59, 15.492], [-4.993, 7.081, 16.915], [-1.402, 5.063, 16.871], [-8.245, 9.619, 16.891], [-4.462, 4.284, 16.893], [-1.144, 1.886, 16.872], [-7.764, 6.715, 16.919], [-3.218, 6.046, 18.28], [0.114, 3.641, 18.249], [-6.465, 8.57, 18.288], [-6.257, 5.256, 18.313], [-2.593, 3.393, 18.3], [-9.611, 7.733, 18.28]]}}], "notes_on_the_results": {"notes": ["the search could add or remove atoms at the chemical potentials given, as if from a reservoir, and the interface energy includes what that gained; had the two crystals been their only source, with pure elements left over, the same cells would give 5.82 J/m², or less if those elements reacted in turn"]}, "run_times": ["structure search with the learned potential PET-MAD, 3 runs (130 to 258 atoms): 999 to 1,302 s each on 16 vCPUs (AMD EPYC, Intel Xeon).", "r²SCAN relaxation in our DFT code, 2 runs (211 to 258 atoms): 662 to 1,114 s each on 16 vCPUs (AMD EPYC).", "r²SCAN single point in our DFT code, 2 runs (211 to 258 atoms): 1,325 to 1,381 s each on 16 vCPUs (AMD EPYC, Intel Xeon)."]}